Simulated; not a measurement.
{"formula": "FeP2O7", "space_group": "P2_1/m", "property": "phonon spectrum", "method": {"name": "harmonic phonons by finite displacements in r²SCAN+U", "program": "The DFT code for the forces and phonopy 4.13 for the interpolation, with our own scripts for the force constants and sums", "known_error": "In our tests on crystals that r²SCAN makes magnetic metals, the highest optical frequency at Γ, without any longitudinal shift, was typically 4% from the measured one and at worst 19% (12 crystals), but it gave a stable ferromagnet (hcp Co) a large imaginary mode in two programs."}, "notes": ["The force constants are from frozen waves at 8 distinct wavevectors, on a superlattice that is at least 10 Å across. The softest waves were calculated again with more k-points.", "The electrons are smeared by 0.15 eV, which weakens any anomaly that comes from the Fermi surface.", "The sums over the modes are given whether or not the crystal survives to each temperature, and leave out anharmonicity, thermal expansion, the electrons' part and the spins' part.", "The k-points can move a metal's low modes far: in our tests a denser mesh raised one by half in one metal, and made a large imaginary one real in another.", "An instability that the Fermi surface causes between the calculated wavevectors could be missed, as could a weak one to a uniform strain.", "The Debye temperature is that of a Debye spectrum with the same mean frequency, and can lie far from the usual one, which rests on the sound waves.", "The dispersion's lines are in the reciprocal axes of the conventional cell, and run from Γ up to the wave that doubles the primitive cell. A point with * is interpolated, which is least sure for the lowest branches, and can make a real mode imaginary.", "Wavevectors q are in the reciprocal axes of the conventional cell.", "The remaining notes are on the crystal's structure and ground state.", "r²SCAN+U can choose the wrong magnetic order, or give one to a crystal that really has none."], "caution": "Some of these results are doubtful; see the notes after them.", "values": {"has_imaginary_modes": false, "highest_frequency_cm-1": 1128, "optical_frequencies_at_gamma_cm-1": [44, 58, 65, 79, 94, 98, 131, 138, 146, 163, 174, 188, 201, 202, 204, 216, 235, 256, 259, 262, 272, 298, 316, 334, 342, 349, 352, 354, 380, 381, 382, 402, 436, 437, 438, 440, 455, 511, 516, 560, 561, 696, 731, 935, 936, 1022, 1026, 1027, 1032, 1048, 1057, 1065, 1068, 1081, 1084, 1125, 1126], "frequencies_at_zone_boundary_cm-1": {"q = (1/2, 0, 1/2)": [30, 48, 56, 60, 80, 99, 110, 123, 131, 136, 141, 151, 159, 175, 183, 183, 205, 215, 215, 220, 227, 230, 242, 250, 308, 322, 322, 344, 345, 345, 357, 372, 376, 394, 418, 428, 442, 450, 459, 463, 495, 503, 550, 564, 697, 722, 932, 937, 1016, 1025, 1025, 1048, 1051, 1065, 1069, 1071, 1074, 1080, 1107, 1127], "q = (1/2, 0, 0)": [35, 40, 70, 91, 96, 97, 103, 103, 123, 123, 144, 157, 157, 170, 174, 185, 201, 207, 214, 217, 218, 243, 251, 253, 318, 321, 322, 341, 344, 349, 355, 368, 384, 395, 414, 424, 437, 445, 460, 463, 499, 499, 560, 561, 701, 720, 935, 936, 1024, 1025, 1026, 1042, 1051, 1064, 1067, 1068, 1070, 1078, 1115, 1122], "q = (0, 0, 1/2)": [42, 46, 65, 65, 66, 82, 87, 100, 115, 123, 138, 141, 168, 172, 178, 190, 197, 202, 210, 218, 249, 256, 260, 260, 319, 322, 330, 335, 351, 352, 361, 370, 376, 381, 422, 433, 435, 438, 442, 458, 513, 515, 556, 559, 702, 725, 935, 936, 1017, 1025, 1027, 1033, 1053, 1058, 1066, 1066, 1077, 1087, 1119, 1127], "q = (1/2, 1/2, 0)": [49, 49, 69, 69, 81, 81, 106, 106, 147, 147, 175, 175, 188, 188, 195, 195, 202, 202, 235, 235, 254, 254, 262, 262, 292, 292, 307, 307, 344, 344, 358, 358, 381, 381, 421, 421, 436, 436, 459, 459, 515, 515, 559, 559, 705, 705, 931, 931, 1023, 1023, 1027, 1027, 1046, 1046, 1065, 1065, 1074, 1074, 1119, 1119], "q = (1/2, 1/2, 1/2)": [61, 61, 98, 98, 108, 108, 129, 129, 143, 143, 155, 155, 168, 168, 194, 194, 205, 205, 216, 216, 250, 250, 261, 261, 296, 296, 321, 321, 338, 338, 348, 348, 383, 383, 426, 426, 446, 446, 458, 458, 516, 516, 556, 556, 704, 704, 931, 931, 1019, 1019, 1029, 1029, 1049, 1049, 1068, 1068, 1076, 1076, 1112, 1112], "q = (0, 1/2, 1/2)": [80, 80, 97, 97, 125, 125, 140, 140, 152, 152, 162, 162, 166, 166, 180, 180, 206, 206, 216, 216, 240, 240, 250, 250, 315, 315, 320, 320, 335, 335, 366, 366, 376, 376, 424, 424, 447, 447, 459, 459, 513, 513, 555, 555, 703, 703, 939, 939, 1013, 1013, 1027, 1027, 1056, 1056, 1069, 1069, 1076, 1076, 1119, 1119], "q = (0, 1/2, 0)": [92, 92, 101, 101, 120, 120, 127, 127, 146, 146, 159, 159, 175, 175, 183, 183, 209, 209, 212, 212, 227, 227, 258, 258, 311, 311, 319, 319, 344, 344, 369, 369, 381, 381, 418, 418, 445, 445, 457, 457, 513, 513, 559, 559, 704, 704, 938, 938, 1015, 1015, 1026, 1026, 1052, 1052, 1070, 1070, 1078, 1078, 1115, 1115]}, "dispersion_cm-1": {"(ζ, 0, 0)": {"ζ = 0": [0, 0, 0, 44, 58, 65, 79, 94, 98, 131, 138, 146, 163, 174, 188, 201, 202, 204, 216, 235, 256, 259, 262, 272, 298, 316, 334, 342, 349, 353, 354, 380, 381, 382, 402, 436, 437, 438, 440, 455, 511, 516, 560, 561, 696, 731, 935, 936, 1022, 1026, 1027, 1032, 1048, 1057, 1065, 1068, 1081, 1084, 1125, 1126], "ζ = 1/4*": [28, 46, 53, 60, 63, 78, 93, 99, 121, 129, 135, 148, 166, 167, 186, 196, 196, 203, 215, 235, 237, 247, 252, 266, 306, 319, 330, 343, 346, 351, 354, 373, 383, 390, 406, 432, 436, 445, 450, 452, 506, 509, 560, 561, 697, 726, 935, 936, 1023, 1025, 1026, 1036, 1049, 1059, 1065, 1068, 1077, 1082, 1119, 1125], "ζ = 1/2": [35, 40, 70, 91, 96, 97, 103, 103, 123, 123, 144, 157, 157, 170, 174, 185, 201, 207, 214, 217, 218, 243, 251, 253, 318, 321, 322, 341, 344, 349, 355, 368, 384, 395, 414, 424, 437, 445, 460, 463, 499, 499, 560, 561, 701, 720, 935, 936, 1024, 1025, 1026, 1042, 1051, 1064, 1067, 1068, 1070, 1078, 1115, 1122]}, "(0, ζ, 0)": {"ζ = 0": [0, 0, 0, 44, 58, 65, 79, 94, 98, 131, 138, 146, 163, 174, 188, 201, 202, 204, 216, 235, 256, 259, 262, 272, 298, 316, 334, 342, 349, 353, 354, 380, 381, 382, 402, 436, 437, 438, 440, 455, 511, 516, 560, 561, 696, 731, 935, 936, 1022, 1026, 1027, 1032, 1048, 1057, 1065, 1068, 1081, 1084, 1125, 1126], "ζ = 1/4*": [46, 66, 79, 86, 95, 105, 107, 124, 131, 133, 137, 160, 168, 171, 182, 184, 196, 203, 216, 224, 236, 240, 263, 269, 300, 324, 330, 338, 340, 348, 362, 373, 379, 385, 406, 431, 439, 445, 449, 452, 512, 515, 560, 561, 696, 721, 937, 937, 1017, 1023, 1028, 1029, 1051, 1052, 1061, 1070, 1082, 1083, 1119, 1121], "ζ = 1/2": [92, 92, 101, 101, 120, 120, 127, 127, 146, 146, 159, 159, 175, 175, 183, 183, 209, 209, 212, 212, 227, 227, 258, 258, 311, 311, 319, 319, 344, 344, 369, 369, 381, 381, 418, 418, 445, 445, 457, 457, 513, 513, 559, 559, 704, 704, 938, 938, 1015, 1015, 1026, 1026, 1052, 1052, 1070, 1070, 1078, 1078, 1115, 1115]}, "(0, 0, ζ)": {"ζ = 0": [0, 0, 0, 44, 58, 65, 79, 94, 98, 131, 138, 146, 163, 174, 188, 201, 202, 204, 216, 235, 256, 259, 262, 272, 298, 316, 334, 342, 349, 353, 354, 380, 381, 382, 402, 436, 437, 438, 440, 455, 511, 516, 560, 561, 696, 731, 935, 936, 1022, 1026, 1027, 1032, 1048, 1057, 1065, 1068, 1081, 1084, 1125, 1126], "ζ = 1/4*": [31, 34, 45, 51, 57, 80, 84, 90, 106, 127, 138, 152, 167, 170, 182, 195, 198, 206, 210, 225, 257, 258, 260, 262, 310, 317, 333, 338, 350, 352, 358, 373, 379, 381, 413, 434, 434, 440, 441, 457, 512, 516, 558, 560, 698, 729, 935, 936, 1019, 1025, 1027, 1033, 1051, 1057, 1065, 1067, 1078, 1086, 1122, 1127], "ζ = 1/2": [42, 46, 65, 65, 66, 82, 87, 100, 115, 123, 138, 141, 168, 172, 178, 190, 197, 202, 210, 218, 249, 256, 260, 260, 319, 322, 330, 335, 351, 352, 361, 370, 376, 381, 422, 433, 435, 438, 442, 458, 513, 515, 556, 559, 702, 725, 935, 936, 1017, 1025, 1027, 1033, 1053, 1058, 1066, 1066, 1077, 1087, 1119, 1127]}}, "density_of_states": {"bin_width_cm-1": 100, "percent_of_modes": [9, 20, 12, 16, 10, 7, 1, 2, 0, 3, 17, 3]}, "mean_frequency_cm-1": 468, "mean_frequency_by_element_cm-1": {"Fe": 200, "P": 558, "O": 480}, "debye_temperature_of_the_mean_frequency_K": 898, "widest_gap_cm-1": 199, "branch_groups": [{"branches": 24, "range_cm-1": [0, 272], "kinetic_energy_percent": {"O": 64, "Fe": 23, "P": 13}}, {"branches": 10, "range_cm-1": [291, 395], "kinetic_energy_percent": {"O": 88}}, {"branches": 6, "range_cm-1": [402, 463], "kinetic_energy_percent": {"O": 56, "P": 42}}, {"branches": 2, "range_cm-1": [495, 516], "kinetic_energy_percent": {"O": 65, "P": 32}}, {"branches": 2, "range_cm-1": [550, 564], "kinetic_energy_percent": {"O": 67, "P": 32}}, {"branches": 2, "range_cm-1": [696, 731], "kinetic_energy_percent": {"O": 53, "P": 47}}, {"branches": 2, "range_cm-1": [930, 939], "kinetic_energy_percent": {"O": 82, "P": 18}}, {"branches": 10, "range_cm-1": [1012, 1088], "kinetic_energy_percent": {"O": 75, "P": 25}}, {"branches": 2, "range_cm-1": [1107, 1128], "kinetic_energy_percent": {"O": 76, "P": 24}}], "zero_point_energy_meV_per_atom": 87.0, "vibrational_free_energy_meV_per_atom": {"50 K": 87, "100 K": 85, "200 K": 76, "298 K": 61, "600 K": -19, "1000 K": -177}, "vibrational_entropy_J_per_K_mol_atoms": {"50 K": 1.5, "100 K": 5.0, "200 K": 12.2, "298 K": 18.2, "600 K": 31.8, "1000 K": 43.4}, "isochoric_heat_capacity_J_per_K_mol_atoms": {"50 K": 3.0, "100 K": 7.5, "200 K": 13.4, "298 K": 16.8, "600 K": 21.7, "1000 K": 23.6}, "isochoric_specific_heat_at_298_K_J_per_g_K": 0.731, "mean_on_site_force_constant_N_per_m": {"Fe": 160, "P": 787, "O": 337}, "rms_displacement_along_one_axis_at_298_K_Å": {"Fe": 0.091, "P": 0.086, "O": 0.128}, "rms_displacement_along_one_axis_at_0_K_Å": {"Fe": 0.044, "P": 0.044, "O": 0.066}, "rms_displacement_by_axis_at_298_K_Å": {"Fe": {"a": 0.09, "b": 0.094, "c": 0.089}, "P": {"a": 0.078, "b": 0.094, "c": 0.081}, "O": {"a": 0.126, "b": 0.139, "c": 0.121}}}, "structure": {"cell": {"a": 6.749, "b": 5.28, "c": 8.37, "beta": 108.99}, "sites": [["Fe", "2e", 0.2041, 0.25, 0.2724], ["P", "2e", 0.1178, 0.25, 0.8408], ["P", "2e", 0.4456, 0.25, 0.6833], ["O", "2e", 0.1371, 0.25, 0.0244], ["O", "2e", 0.2618, 0.25, 0.5215], ["O", "2e", 0.3526, 0.25, 0.8364], ["O", "4f", 0.0126, 0.0138, 0.7485], ["O", "4f", 0.4205, 0.5152, 0.2941]], "relaxed_in": "r²SCAN+U (U = 2.5 eV on Fe)", "starting_structure": "a calculated one from the Alexandria database"}, "ground_state": {"method": "r²SCAN+U", "program": "dft", "energy_above_hull_meV_per_atom": 105, "magnetic_order": "ferromagnetic", "kind_of_order_is_decided_in_this_method": false}, "notes_on_the_results": {"notes": ["The zone's boundary is listed only where a wave doubles the cell. The softest mode there has 89% of its kinetic energy on O. O moves furthest.", "It's calculated as a metal, without LO–TO splitting, so if the real crystal has a gap, the top of each band of modes may be too low.", "The forces are those of its calculated ferromagnetic order at 0 K.", "The remaining notes are on the crystal's structure and ground state.", "Another structure of this formula, one from the Materials Project in space group P2_1/c, lies 8 meV per atom below the crystal.", "The magnetic order is undecided, since the lowest states are too close to rank with confidence.", "The crystal comes out as a metal with its U, which suits insulators: a U favours moments, and an order of charges or orbitals that would open a gap can be missed."]}, "run_times": {"this_property": ["r²SCAN+U single point, 206 runs (spin-polarised): from 27 s (20 atoms, 192 k-points) to 4.0 min (40 atoms, 216 k-points) on 16 vCPUs (AMD EPYC), summing to 6.5 h.", "phonopy, phonon spectrum and thermal properties from given force constants (20 atoms): 2 s on 4 vCPUs (AMD EPYC).", "phonopy, phonon density of states from given force constants (20 atoms): 2 s on 4 vCPUs (AMD EPYC).", "phonopy, phonon dispersion from given force constants (20 atoms): 2 s on 4 vCPUs (AMD EPYC).", "Together these used 103 vCPU-hours."]}}